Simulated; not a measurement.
{"formula": "Ba2CuMgFe2F14", "space_group": "C2/c", "property": "orbital make-up of the electronic states", "method": {"name": "r²SCAN+U (U = 3 eV on Cu and 2.5 eV on Fe), with Löwdin's projections of the states", "program": "our DFT code", "known_error": "In our tests on eleven compounds of Cr to Ni, VASP's U, which acts on other orbitals than our DFT code's, gave the d states 1 to 9 points more of the valence edge, in one made the lowest empty state another band's, and moved the d states' centre up by up to 0.4 eV and the anion's p down by up to 0.6 in the five where those were compared, while another choice of orbitals often changes a share by 10 to 60% of itself."}, "notes": ["Our DFT code projects the states on free atoms' orbitals, made orthogonal by Löwdin's method, and our own script averages over energy, so counts and shares are approximate.", "A shell's centre is the mean energy of the middle 80% of its filled states, over all its element's atoms, and its marks are the means around their 10% and 90% points. Its count includes its share of the bonds, so a formally empty shell has one too.", "What a shell has below the lowest energy that is counted, as in the 2s bands of N, O and F, is left out, so its count can be short.", "Energies are from the valence-band top, and states are counted down to −12 eV, or −17 for Ba 5p. A shell may have gaps between its marks, so its centre is a mean and needn't be a level. Weight in a distant band can pull a mark far out, and the centre too.", "The U lowers the filled states of the shell that it acts on and raises the empty ones, so these figures depend on its size.", "The shares of the highest filled and the lowest empty state are means over any states that are degenerate with them. Those within 0.3 eV can differ, since a flatter band nearby can outweigh that state.", "The rest of the states lies in shells that aren't named, such as most elements' outer s, or in no orbital, as between the atoms. Most metals' empty p shells aren't projected on, so their neighbours' counts and shares take in part of that weight.", "The empty d shell of Ba is projected on for the shares, and not for the counts.", "The d shell of Ba is wide enough to take in part of the neighbours' states, so its weight in the filled states can be too high.", "These states are calculated without spin–orbit coupling, which would split Ba 5p.", "The remaining notes are on the crystal's structure and ground state.", "In our tests on five chlorides and bromides, the gap in r²SCAN with a U was up to 1.5 eV too narrow. We have tested no fluoride, whose gap may be several eV too narrow.", "r²SCAN+U can choose the wrong magnetic order, or give one to a crystal that really has none.", "Where Cu is beyond divalent, the gap and the moments can be false: r²SCAN with a U gave both to LaCuO₃, whose films are paramagnetic metals (Wang et al., arXiv:2504.07369, 2025)."], "caution": "The crystal's structure or ground state is in some doubt; see the notes after the results.", "values": {"filled_shells": {"Ba 5p": {"electrons_per_atom": 6.0, "centre_eV": -9.41, "lower_mark_eV": -9.5, "upper_mark_eV": -8.1}, "Cu 3d": {"electrons_per_atom": 9.1, "centre_eV": -2.54, "lower_mark_eV": -4.9, "upper_mark_eV": -0.6}, "Fe 3d": {"electrons_per_atom": 5.5, "centre_eV": -5.53, "lower_mark_eV": -6.7, "upper_mark_eV": -1.7}, "F 2p": {"electrons_per_atom": 5.7, "centre_eV": -2.63, "lower_mark_eV": -4.6, "upper_mark_eV": -1.2}}, "shares_within_0.3_eV_of_the_valence_band_top_percent": {"Cu 3d": 51, "F 2p": 42, "Fe 3d": 4, "the rest": 2}, "shares_within_0.3_eV_of_the_conduction_band_bottom_percent": {"Fe 3d": 79, "Cu 3d": 11, "F 2p": 9, "the rest": 1}, "shares_of_the_highest_filled_state_percent": {"Cu 3d": 50, "F 2p": 43, "Fe 3d": 4, "the rest": 2}, "shares_of_the_lowest_empty_state_percent": {"Cu 3d": 79, "F 2p": 17, "Ba 5d": 1, "the rest": 3}, "other_spins_edge_below_the_valence_band_top_eV": 0.64, "other_spins_edge_above_the_conduction_band_bottom_eV": 0.09, "top_and_bottom_have_opposite_spins": false}, "structure": {"cell": {"a": 13.926, "b": 5.197, "c": 14.483, "beta": 91.28}, "sites": [["Ba", "8f", 0.1866, 0.4296, 0.1205], ["Cu", "4a", 0, 0, 0], ["Mg", "4e", 0, 0.9453, 0.25], ["Fe", "8f", 0.1168, 0.4845, 0.3728], ["F", "8f", 0.0062, 0.382, 0.6636], ["F", "8f", 0.0484, 0.07, 0.1216], ["F", "8f", 0.0773, 0.3113, 0.4856], ["F", "8f", 0.1086, 0.1936, 0.2889], ["F", "8f", 0.1353, 0.2123, 0.9533], ["F", "8f", 0.1684, 0.3021, 0.7749], ["F", "8f", 0.2471, 0.4063, 0.408]], "relaxed_in": "r²SCAN+U (U = 3 eV on Cu and 2.5 eV on Fe)", "starting_structure": "a calculated one from the Materials Project"}, "ground_state": {"method": "r²SCAN+U", "program": "our DFT code", "energy_above_hull_meV_per_atom": 22, "magnetic_order": "ferrimagnetic", "kind_of_order_is_decided_in_this_method": false}, "notes_on_the_results": {"notes": ["The highest energy at which Ba 5p holds most of the states is −9.24 eV, and the next band begins 2.45 eV above that.", "The remaining notes are on the crystal's structure and ground state.", "The magnetic order is undecided, since the lowest states are too close to rank with confidence.", "The electrons with a U may settle in several states, and this is the lowest that a search found in this cell."]}, "run_times": {"this_property": ["Our DFT code, r²SCAN+U single point with density of states, 2 runs (40 atoms, 75 k-points, 576-point k-mesh for the density of states, spin-polarised): 5.1 to 6.2 min each on 16 vCPUs (AMD EPYC).", "Of these, the runs added for the analysis of the shells (methods run: r²SCAN+U) used 81 vCPU-minutes.", "Of these, the runs added for the analysis of the band edges (methods run: r²SCAN+U) used 99 vCPU-minutes.", "A calculation may also rest on runs that weren't added for it."]}}